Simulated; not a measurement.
{"formula": "Pd2MnAl", "space_group": "P4/mmm", "property": "orbital make-up of the electronic states", "method": {"name": "r²SCAN, with Löwdin's projections of the states", "program": "our DFT code", "known_error": "In our tests on 61 crystals, our DFT code and VASP agreed within 0.05 eV on a centre and 1 point on a share nine times in ten, but another choice of orbitals often changes a share by 10 to 60% of itself, and typically moves a centre by 0.1 eV, or by 0.3 for an early metal's d and 0.7 for a metal's p."}, "notes": ["Our DFT code projects the states on free atoms' orbitals, made orthogonal by Löwdin's method, and our own script averages over energy, so counts and shares are approximate.", "A shell's centre is the mean energy of the middle 80% of its filled states, over all its element's atoms, and its marks are the means around their 10% and 90% points. Its count includes its share of the bonds, so a formally empty shell has one too.", "Energies are from the Fermi level, and states are counted down to −12 eV, or −17 for Al 3p. A shell may have gaps between its marks, so its centre is a mean and needn't be a level. Weight in a distant band can pull a mark far out, and the centre too.", "Densities of states are of both spins, and are converged to about 5%, except beside narrow peaks and in dips. Those at the Fermi level are averaged over about 0.1 eV, so beside a steep edge they take in its tail.", "The rest of the states lies in shells that aren't named, such as most elements' outer s, or in no orbital, as between the atoms. Most metals' empty p shells aren't projected on, so their neighbours' counts and shares take in part of that weight.", "The remaining notes are on the crystal's structure and ground state.", "r²SCAN can give a metal moments that are too large, or that the real one lacks, and can choose the wrong order."], "caution": "The crystal's structure or ground state is in some doubt; see the notes after the results.", "structure": {"cell": {"a": 4.461, "c": 2.925}, "sites": [["Pd", "2e", 0, 0.5, 0.5], ["Mn", "1a", 0, 0, 0], ["Al", "1c", 0.5, 0.5, 0]], "relaxed_in": "r²SCAN", "starting_structure": "a calculated one from the Alexandria database"}, "values": {"filled_shells": {"Pd 4d": {"electrons_per_atom": 9.4, "centre_eV": -3.8, "lower_mark_eV": -5.5, "upper_mark_eV": -2.0}, "Mn 3d": {"electrons_per_atom": 5.5, "centre_eV": -3.33, "lower_mark_eV": -5.2, "upper_mark_eV": -1.6}, "Al 3p": {"electrons_per_atom": 2.4, "centre_eV": -3.83, "lower_mark_eV": -6.9, "upper_mark_eV": -0.6}}, "states_at_the_fermi_level_per_eV_per_atom": 0.4, "mean_states_per_eV_per_atom_in_ranges_from_the_fermi_level": {"−1.5 to 0 eV": 0.34, "−0.3 to 0 eV": 0.36, "0 to 0.3 eV": 0.38, "0 to 1.5 eV": 0.41}, "shares_at_the_fermi_level_percent": {"Pd 4d": 30, "Al 3p": 28, "Mn 3d": 17, "the rest": 25}, "states_at_the_fermi_level_per_eV_per_atom_of_its_element": {"Pd 4d": 0.24, "Mn 3d": 0.27, "Al 3p": 0.44}}, "ground_state": {"method": "r²SCAN", "program": "our DFT code", "energy_above_hull_meV_per_atom": 29, "magnetic_order": "antiferromagnetic"}, "notes_on_the_results": {"notes": ["Within 1.5 eV of the Fermi level the density of states, per eV and atom and averaged over about 0.1 eV, is highest (0.50) at the lower end of that range. Within 1.5 eV of the Fermi level it is lowest (0.26) at −1.15 eV.", "The remaining notes are on the crystal's structure and ground state.", "The crystal's relaxation moved far from the starting structure.", "Another structure of this formula, one from the Materials Project in space group Fm-3m, lies 12 meV per atom below the crystal."]}, "run_times": {"this_property": ["Our DFT code, r²SCAN single point with density of states (8 atoms, 384 k-points, 2,475-point k-mesh for the density of states, spin-polarised): 26 s on 16 vCPUs (Intel Xeon)."]}}